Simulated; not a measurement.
{"formula": "TaRu", "space_group": "Pm-3m", "property": "electron–phonon coupling and superconductivity", "method": {"name": "An attempt at harmonic phonons and their coupling to the electrons by linear response in r²SCAN, without spin–orbit coupling", "program": "dft", "known_error": "In our tests, several metals that have been made had an imaginary phonon in PBEsol, and of the 48 that didn't, three had one in r²SCAN."}, "notes": ["The run wasn't on the structure given, but on the one to which it relaxes again in r²SCAN without moments.", "The remaining notes are on the crystal's structure and ground state.", "A real form can lie above another if it is made at high pressure or temperature. DFT can also misrank two forms, as r²SCAN puts rutile above anatase, and hcp Co above bcc.", "The magnetic orders were compared without spin–orbit coupling, which is strong on Ru, and can change which is lowest.", "r²SCAN can give a metal moments that are too large, or that the real one lacks, and can choose the wrong order."], "caution": "The crystal's structure or ground state is in some doubt; see the notes after the results.", "values": {"electron_phonon_coupling_lambda": null, "superconducting_temperature_K": null}, "structure": {"cell": {"a": 3.16}, "sites": [["Ta", "1a", 0, 0, 0], ["Ru", "1b", 0.5, 0.5, 0.5]], "relaxed_in": "r²SCAN", "starting_structure": "a calculated one from the Materials Project"}, "ground_state": {"method": "r²SCAN", "program": "dft", "energy_above_hull_meV_per_atom": 98, "magnetic_order": "ferromagnetic"}, "notes_on_the_results": {"notes": ["No value is given. The ground state has moments, which a run in PBEsol didn't keep, and this calculation is of the crystal without them.", "In r²SCAN it has an imaginary harmonic phonon, of 13.8i meV at q = (0.5, 0.17, 0.17) in the reciprocal axes of the cell that is given. The crystal may distort, or be held by its atoms' own motion, or the functional may be wrong. In that phonon, Ru has 90% of the atoms' mean square displacement and Ta 10%. Of the mean square motion between Ru and its nearest neighbours (Ta), 21% is along the bonds and the rest across them.", "The remaining notes are on the crystal's structure and ground state.", "The crystal lies 98 meV per atom above another structure of this formula, one from our own calculations in space group P2/m."]}, "run_times": {"this_property": ["r²SCAN single point (2 atoms, 7×7×7 k-mesh): 5 s on 4 vCPUs (Intel Xeon).", "r²SCAN relaxation, 2 runs (2 atoms): 12 s (2,916 k-points, 5 steps) and 14 s (6,912 k-points, 4 steps) on 4 vCPUs (Intel Xeon).", "r²SCAN DFPT electron–phonon coupling with its ground state, Boltzmann resistivity and Eliashberg equations, stopped early after an imaginary phonon (2 atoms, 1,458 k-points, 54-point q-mesh): 19 s on 16 vCPUs (AMD EPYC).", "Together these used 7.1 vCPU-minutes."]}}